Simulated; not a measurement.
{"formula": "Fe6CoSi", "space_group": "P4/mmm", "property": "surface energy and work function", "of": {"face": "(0 0 1)", "terminations": ["FeSi, with 2 Fe at 1.47 Å beneath it as cut", "2 Fe, with FeCo at 1.42 Å beneath it as cut"]}, "method": {"name": "r²SCAN on a slab", "program": "dft", "known_error": "In our r²SCAN tests on four faces of Fe and Ni, work functions were 0.25 to 1.0 eV too low, and Fe's mean surface energy matched measurement; other magnets' are untested."}, "notes": ["The slab was started in the crystal's magnetic order, and no other was tried at the face.", "The surface stress is rough: in our test on one face of a metal, it went from 0.8 to 1.9 N/m with the mesh and the thickness.", "The moments are sizes, for each element's outermost atoms, however deep those lie. Each is within a sphere whose radius is about 0.4 of its atom's shortest bond, so a change in that bond at the face changes the value by that alone.", "The cut breaks 31.7 Fe–Si (2.47 to 2.89 Å), 25.3 Fe–Fe (2.47 Å) and 6.3 Fe–Co (2.89 Å) bonds per nm², for the two new faces together.", "The slab's two sides differ, so its energy and stress are their means, and any pair of numbers is in the order of the terminations.", "The slab is bare and stoichiometric. A learned potential (PET-OMat) chose its cut and starting positions, from which r²SCAN relaxed it, with its middle held. A reconstruction may have been missed, and no other thickness was tried.", "The remaining notes are on the crystal's structure and ground state.", "r²SCAN puts the magnetic metals Cr, Fe and Co too low in energy beside many of their compounds, so one that has been made can seem unstable, most of all where that element is among its competing phases.", "r²SCAN can give a metal moments that are too large, or that the real one lacks, and can choose the wrong order."], "values": {"mean_surface_energy_J_per_m2": 2.26, "work_function_eV": [3.94, 3.81], "mean_tensile_surface_stress_averaged_over_directions_N_per_m": 1.7, "outer_atoms_move_out_from_slab_middle_A": [{"Fe": -0.05, "Si": -0.15}, {"Fe": 0.0}], "moment_within_spheres_of_topmost_atoms_μB": [{"Fe": 2.97, "Co": 2.01}, {"Fe": 3.19, "Co": 1.97}], "their_moment_within_spheres_in_the_crystal_μB": [{"Fe": 2.66, "Co": 2.02}, {"Fe": 2.65, "Co": 2.02}]}, "structure": {"cell": {"a": 3.972, "c": 5.785}, "sites": [["Fe", "1a", 0, 0, 0], ["Fe", "1d", 0.5, 0.5, 0.5], ["Fe", "4i", 0, 0.5, 0.2549], ["Co", "1b", 0, 0, 0.5], ["Si", "1c", 0.5, 0.5, 0]], "relaxed_in": "r²SCAN", "starting_structure": "a calculated one from the Open Quantum Materials Database", "slab": {"atoms": 16, "thickness_A": 11.6, "surface_cell": {"a": 3.97, "b": 3.97, "gamma": 90.0}}}, "ground_state": {"method": "r²SCAN", "program": "dft", "energy_above_hull_meV_per_atom": 29, "magnetic_order": "ferromagnetic"}, "run_times": {"this_property": ["The learned potential PET-OMat, first guess at the structure, which DFT may not use (8 atoms): 7 s on 4 vCPUs (Intel Xeon).", "The learned potential PET-OMat, screening and relaxations of candidate slabs, 4 runs (at most 96 atoms): from 24 s (1 face) to 3.4 min (13 faces) on 16 vCPUs, summing to 5.1 min.", "r²SCAN relaxation in a fixed cell (24 atoms, 70 k-points, spin-polarised, cell with vacuum, 4 steps): 7.2 min on 4 vCPUs (Intel Xeon Platinum 8488C).", "r²SCAN relaxation in a fixed cell, 4 runs (spin-polarised, cell with vacuum): from 36 s (16 atoms, 100 k-points, 4 steps) to 6.8 min (64 atoms, 30 k-points, 5 steps) on 16 vCPUs, summing to 15 min.", "r²SCAN single point (24 atoms, 140 k-points, spin-polarised, cell with vacuum): 6 s on one H100 GPU.", "r²SCAN single point, 6 runs (spin-polarised): from 46 s (16 atoms, 196 k-points, cell with vacuum) to 7.6 min (64 atoms, 56 k-points, cell with vacuum) on 16 vCPUs, summing to 18 min.", "r²SCAN single point, 2 runs (8 atoms, spin-polarised): 36 s (2,352 k-points) and 2.0 min (2,380 k-points) on 4 vCPUs.", "Together these used 11 vCPU-hours and 6 s of an H100.", "These runs were for 5 cuts of its faces together."]}}